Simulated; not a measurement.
{"formula": "CaRuIrGa2", "space_group": "P4/nmm", "property": "plasma frequency and Fermi velocity", "method": {"name": "r²SCAN", "program": "The DFT code and BoltzTraP2 26.3.1", "known_error": "In our tests on 28 metals, its plasma frequencies missed the measured ones by 13% in the median and were mostly too high, most of all in the magnets Fe and FeSn, at 1.7 and 2.6 times the measured."}, "notes": ["BoltzTraP2 interpolated the bands from 126 irreducible k-points. The sums over the Fermi surface are at 300 K, without spin–orbit coupling. The plasma frequency is Drude's, unscreened. All electrons are taken to have one mean free path λ, which isn't calculated. Correlations that make electrons heavier are left out.", "These are the figures of the magnetic order that is given, and can change much with that order.", "The remaining notes are on the crystal's structure and ground state.", "The magnetic orders were compared without spin–orbit coupling, which is strong on Ru, and can change which is lowest.", "r²SCAN can give a metal moments that are too large, or that the real one lacks, and can choose the wrong order."], "caution": "The crystal's structure or ground state is in some doubt; see the notes after the results.", "values": {"plasma_frequency_eV": 4.11, "rms_fermi_velocity_1e5_m_per_s": 5.21, "resistivity_times_mean_free_path_1e-16_ohm_m2": 16.0, "lowest_plasma_frequency_eV": 3.12, "highest_plasma_frequency_eV": 4.52, "resistivity_times_mean_free_path_along_best_axis_1e-16_ohm_m2": 12.8, "resistivity_times_mean_free_path_along_worst_axis_1e-16_ohm_m2": 31.9, "spin_polarisation_of_current_percent": 20}, "structure": {"origin_choice": 2, "cell": {"a": 4.083, "c": 10.837}, "sites": [["Ca", "2c", 0.25, 0.25, 0.2492], ["Ru", "2a", 0.75, 0.25, 0], ["Ir", "2c", 0.25, 0.25, 0.6327], ["Ga", "2b", 0.75, 0.25, 0.5], ["Ga", "2c", 0.25, 0.25, 0.862]], "relaxed_in": "r²SCAN", "starting_structure": "a calculated one from the Open Quantum Materials Database"}, "ground_state": {"method": "r²SCAN", "program": "dft", "energy_above_hull_meV_per_atom": 83, "magnetic_order": "ferromagnetic", "kind_of_order_is_decided_in_this_method": false}, "notes_on_the_results": {"notes": ["The plasma frequency is 4.52 eV in the ab plane and 3.12 along c, with a root mean square of 4.11.", "The resistivity times λ is 12.8 × 10⁻¹⁶ Ω m² in the ab plane and 31.9 along c, with a harmonic mean of 16.0.", "The mean plasma frequency is 3.19 eV for the majority spin and 2.59 eV for the minority spin, which add in squares. In these sums the two spins have 0.19 and 0.24 states per eV and atom, with root-mean-square velocities of 6.08 and 4.39 × 10⁵ m/s. With one relaxation time, the current's spin polarisation is 20%, in favour of the majority spin.", "The remaining notes are on the crystal's structure and ground state.", "The magnetic order is undecided, since the lowest states are too close to rank with confidence."]}, "run_times": {"this_property": ["r²SCAN single point with band energies, 3 runs (10 atoms, 576 k-points, spin-polarised): from 18 s (bands at 50 k-points) to 31 s (bands at 126 k-points) on 16 vCPUs, summing to 75 s.", "BoltzTraP2, band interpolation and Boltzmann transport, 2 runs (10 atoms, 20 bands): 8 s (50 irreducible k-points) and 8 s (126 irreducible k-points) on 4 vCPUs (AMD EPYC).", "Together these used 21 vCPU-minutes."]}}